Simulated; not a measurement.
{"formula": "Y5Pt2Sb", "space_group": "I4/mcm", "property": "surface energy and work function", "of": {"face": "(1 1 0)", "terminations": ["Y4Pt2, with Pt at 1.53 Å beneath it as cut", "Pt, with 2 Y at 0.20 Å beneath it as cut"]}, "method": {"name": "r²SCAN on a slab", "program": "dft", "known_error": "In our r²SCAN tests, work functions were 0.2 eV too low on average and up to 0.7 (37 faces of 16 crystals), and five elements' mean surface energies within 21% of measurement; compounds' are untested."}, "notes": ["The surface stress is rough: in our test on one face of a metal, it went from 0.8 to 1.9 N/m with the mesh and the thickness.", "The cut breaks 13.4 Y–Pt (2.97 to 3.01 Å), 8.0 Y–Y (3.45 to 3.49 Å), 5.4 Y–Sb (3.30 Å) and 1.3 Pt–Pt (3.05 Å) bonds per nm², for the two new faces together.", "The slab's two sides differ, so its energy and stress are their means, and any pair of numbers is in the order of the terminations.", "The slab is bare and stoichiometric. A learned potential (PET-OMat) chose its cut and starting positions, from which r²SCAN relaxed it, with its middle held. A reconstruction may have been missed, and no other thickness was tried.", "The values leave out spin–orbit coupling."], "structure": {"cell": {"a": 7.785, "c": 13.557}, "sites": [["Y", "4c", 0, 0, 0], ["Y", "16l", 0.1566, 0.6566, 0.1386], ["Pt", "8h", 0.3615, 0.8615, 0], ["Sb", "4a", 0, 0, 0.25]], "relaxed_in": "r²SCAN", "starting_structure": "a calculated one from the Materials Project", "slab": {"atoms": 32, "thickness_A": 11.0, "surface_cell": {"a": 8.73, "b": 8.73, "gamma": 101.8}}}, "values": {"mean_surface_energy_J_per_m2": 1.24, "work_function_eV": [3.25, 3.29], "mean_tensile_surface_stress_averaged_over_directions_N_per_m": 0.5, "outer_atoms_move_out_from_slab_middle_A": [{"Y": -0.08, "Pt": -0.18}, {"Pt": -0.25}]}, "ground_state": {"method": "r²SCAN", "program": "dft", "energy_above_hull_meV_per_atom": 11, "magnetic_order": "none"}, "notes_on_the_results": {"notes": ["Another cut of this face gives 1.22 J/m², as the mean of its two sides.", "Another cut of this face gives 1.24 J/m²."]}, "run_times": {"this_property": ["The learned potential PET-OMat, first guess at the structure, which DFT may not use (16 atoms): 9 s on 4 vCPUs (Intel Xeon).", "The learned potential PET-OMat, screening and relaxations of candidate slabs, 3 runs (at most 112 atoms): from 54 s (1 face) to 3.4 min (13 faces) on 16 vCPUs, summing to 5.2 min.", "r²SCAN relaxation in a fixed cell, 7 runs (cell with vacuum): from 31 s (32 atoms, 25 k-points, 5 steps) to 2.2 min (64 atoms, 15 k-points, 5 steps) on 16 vCPUs, summing to 8.6 min.", "r²SCAN single point, 12 runs: from 28 s (32 atoms, 49 k-points, cell with vacuum) to 3.3 min (64 atoms, 28 k-points, cell with vacuum) on 16 vCPUs, summing to 15 min.", "Together these used 7.7 vCPU-hours.", "These runs were for 7 cuts of its faces together."]}}